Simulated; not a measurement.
{"formula": "MgV2O4", "space_group": "P1", "property": "magnetic ground state among collinear orders", "method": {"name": "r²SCAN+U (U = 1 eV on V)", "program": "dft", "known_error": "On oxides and halides with a U in our tests, it told rightly whether a magnet has a net moment or is an antiferromagnet in 158 of 184, missed measured ordered moments by 0.3 μB on average, and gave an order to 10 of 11 that really have none. Its competing phases and elements may have used any of our builds. Put on one zero, their energies agreed within 0.13 meV per atom in nine of ten, but about one magnetic run in fifty ended in another state."}, "notes": ["The moments are spins alone, and a site's is that within a sphere whose radius is about 0.4 of its atom's shortest bond.", "A label such as V3 counts that element's sites, in the structure's order.", "In our tests on oxides, the gap in r²SCAN with a U missed measured ones by 0.5 eV on average, and was about as often too wide as too narrow.", "With a U, an order of the d orbitals can distort a crystal far more than it really does."], "caution": "Some of these results are doubtful; see the notes after them.", "structure": {"cell": {"a": 5.937, "b": 5.942, "c": 14.588, "alpha": 90.21, "beta": 90.34, "gamma": 119.69}, "sites": [["Mg", "1a", 0, 0, 0], ["Mg", "1a", 0.0063, 0.005, 0.3746], ["Mg", "1a", 0.1667, 0.3323, 0.833], ["Mg", "1a", 0.3337, 0.6657, 0.6662], ["Mg", "1a", 0.5011, 0.9993, 0.5006], ["Mg", "1a", 0.8348, 0.6672, 0.1659], ["V", "1a", 0.1633, 0.8305, 0.8325], ["V", "1a", 0.3315, 0.161, 0.1663], ["V", "1a", 0.333, 0.6581, 0.2926], ["V", "1a", 0.3355, 0.6693, 0.0422], ["V", "1a", 0.5062, 0.4999, 0.5001], ["V", "1a", 0.6618, 0.3257, 0.957], ["V", "1a", 0.6658, 0.8342, 0.8334], ["V", "1a", 0.6687, 0.3296, 0.3364], ["V", "1a", 0.6687, 0.3382, 0.7104], ["V", "1a", 0.8339, 0.1626, 0.1675], ["V", "1a", 0.9983, 0.994, 0.6226], ["V", "1a", 0.9992, 0.4983, 0.4995], ["O", "1a", 0.0022, 0.0064, 0.2395], ["O", "1a", 0.0186, 0.5178, 0.7538], ["O", "1a", 0.1633, 0.3213, 0.0865], ["O", "1a", 0.1663, 0.8486, 0.0877], ["O", "1a", 0.1704, 0.8173, 0.5783], ["O", "1a", 0.1708, 0.3453, 0.5785], ["O", "1a", 0.313, 0.1473, 0.9128], ["O", "1a", 0.3314, 0.6704, 0.9105], ["O", "1a", 0.3375, 0.6613, 0.4225], ["O", "1a", 0.3669, 0.1901, 0.4188], ["O", "1a", 0.4945, 0.9855, 0.7536], ["O", "1a", 0.4972, 0.516, 0.7548], ["O", "1a", 0.5048, 0.0086, 0.2494], ["O", "1a", 0.5069, 0.4775, 0.2481], ["O", "1a", 0.6492, 0.8152, 0.5794], ["O", "1a", 0.666, 0.3254, 0.0904], ["O", "1a", 0.6669, 0.3368, 0.5791], ["O", "1a", 0.6849, 0.8499, 0.0871], ["O", "1a", 0.8277, 0.1879, 0.4193], ["O", "1a", 0.8297, 0.6463, 0.4205], ["O", "1a", 0.8336, 0.1491, 0.9118], ["O", "1a", 0.8352, 0.6777, 0.9136], ["O", "1a", 0.9779, 0.4802, 0.2489], ["O", "1a", 0.9988, 0.9943, 0.7552]], "relaxed_in": "r²SCAN+U (U = 1 eV on V)", "starting_structure": "a calculated one from the Alexandria database"}, "values": {"magnetic_order": "antiferromagnetic", "kind_of_order_is_decided_in_this_method": true, "net_moment_μB_per_formula_unit": 0.0, "site_moments_μB": {"V3": [1.47, -1.47], "V4": [1.47, -1.47], "V6": [1.47, -1.47], "V8": [1.49, -1.49], "V9": [1.46, -1.46], "V11": [1.46, -1.46], "V10": [1.46, -1.46], "V2": [1.52, -1.52], "V12": [1.5, -1.5], "V5": [1.5, -1.5], "V1": [1.5, -1.5], "V7": [1.5, -1.5]}, "list_of_orders": [{"order": "the ground state's order (spins opposed in half of the V–V pairs at 2.93 Å, all at 2.98 Å, all at 3.00 Å, 3/4 at 3.02 Å, half at 3.46 Å, half at 3.48 Å, 48% at 3.51 Å and half at 5.13 Å)", "energy_meV_per_magnetic_atom": -8.3}, {"order": "spins opposed in half of the V–V pairs at 2.93 Å, all at 2.98 Å, all at 3.00 Å, 3/4 at 3.02 Å, half at 3.46 Å, half at 3.48 Å, 48% at 3.51 Å and 7% at 5.13 Å", "energy_meV_per_magnetic_atom": -8.2}, {"order": "spins opposed in half of the V–V pairs at 2.93 Å, all at 2.98 Å, none at 3.00 Å, 3/4 at 3.02 Å, half at 3.46 Å, half at 3.48 Å, 3/7 at 3.51 Å and half at 5.13 Å", "energy_meV_per_magnetic_atom": -6.6}, {"order": "spins opposed in half of the V–V pairs at 2.93 Å, all at 2.98 Å, all at 3.00 Å, 3/4 at 3.02 Å, half at 3.46 Å, half at 3.48 Å, 4/7 at 3.51 Å and 93% at 5.13 Å", "energy_meV_per_magnetic_atom": -6.4}, {"order": "spins opposed in all of the V–V pairs at 2.93 Å, half at 2.98 Å, none at 3.00 Å, half at 3.02 Å, half at 3.46 Å, all at 3.48 Å, 1/3 at 3.51 Å and 4/7 at 5.13 Å", "energy_meV_per_magnetic_atom": -1.4}, {"order": "parallel spins", "energy_meV_per_magnetic_atom": 0}]}, "ground_state": {"method": "r²SCAN+U", "program": "dft", "energy_above_hull_meV_per_atom": 56}, "notes_on_the_results": {"notes": ["By their coarse meshes of k-points, the list's energies can be several meV off.", "The crystal's relaxation began in space group Cm with 42 atoms in the primitive cell, and didn't keep that symmetry.", "The crystal lies 56 meV per atom above another structure of this formula, one from the Materials Project in space group I4_1/a.", "Spins are parallel out to 2.91 Å, and opposed in all of the V12–V5 pairs at 2.93 Å and in all of the V5–V8 pairs at 2.94 Å.", "This is the lowest state found from 62 collinear starts. The list's distances and energies, per V, are from rougher runs with fewer k-points, on the structure relaxed from parallel spins. With the two compared states relaxed and with the full k-points, this state lies 13.7 meV per V below parallel spins. The list leaves out further states, from −5.1 up.", "The electrons with a U may settle in several states, and this is the lowest that a search found in this cell. The orbitals with a U have less symmetry than the starting structure, and the atoms were free to follow."]}}